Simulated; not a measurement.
{"formula": "K5AuPoO2", "space_group": "P4/mmm", "property": "relaxed structure and formation energy", "method": {"name": "r²SCAN+rVV10", "program": "our DFT code", "known_error": "On compounds with a large volume per atom in our tests, it missed measured formation enthalpies by 0.06 eV per atom and volumes by 1.7% on average."}, "notes": ["A learned potential took the relaxation's first steps, and DFT finished it. No distortion of lower symmetry was looked for, except any that an order of spins or orbitals brings, so the crystal may be unstable against one.", "The values with spin–orbit coupling rest on a further run, with no atom moved. All the others leave it out. In our tests on six compounds, our DFT code and VASP differed by 0.01 eV per atom on average in the coupling's effect on the formation energy.", "The hull is built from a list of measured and predicted phases of these elements, in the same method. Most of those were relaxed by a learned potential and then loosely by DFT, which in a few left the potential's cell as it was.", "In our tests the cohesive energies of 22 transition metals missed by 0.4 eV per atom on average, and a compound carries its elements' errors in proportion.", "Without spin–orbit coupling, which lowers free atoms of Tl, Pb, Bi and Po, the cohesive energy is too high.", "The density takes Po's mass number as 209.", "A label such as K1 counts that element's sites, in the structure's order.", "The formation energy is relative to bcc K, fcc Au, simple cubic Po and O₂ molecules.", "Our list of phases has no other structure of this formula, so none was compared.", "Nearly all the compounds of Po from which the hull is built are copies of like elements' compounds, so a missing competing phase is likelier than usual.", "Polonium has no stable isotope, so this crystal is radioactive.", "Without spin–orbit coupling, the gap in r²SCAN+rVV10 of a compound of Pb, Bi or Po can be far wider than the real one, as it is in PbTe and Bi₂Te₃.", "With spin–orbit coupling a gap in r²SCAN+rVV10 is usually too narrow, so it needn't be nearer the real one than the gap without."], "structure": {"cell": {"a": 5.38, "c": 9.227}, "sites": [["K", "1a", 0, 0, 0], ["K", "4i", 0, 0.5, 0.265], ["Au", "1b", 0, 0, 0.5], ["Po", "1c", 0.5, 0.5, 0], ["O", "2g", 0, 0, 0.2833]], "relaxed_in": "r²SCAN+rVV10", "before_relaxation": {"source": "a guess, made by putting other elements into another crystal's structure, with its cell estimated from like compounds, by learned potentials and a fit to DFT's volumes", "space_group": "P4/mmm", "cell": {"a": 5.389, "c": 9.221}, "sites": [["K", "1a", 0, 0, 0], ["K", "4i", 0, 0.5, 0.2678], ["Au", "1b", 0, 0, 0.5], ["Po", "1c", 0.5, 0.5, 0], ["O", "2g", 0, 0, 0.2826]]}}, "values": {"formation_energy_eV_per_atom": -1.165, "energy_above_hull_meV_per_atom": 0, "cohesive_energy_eV_per_atom": 3.01, "band_gap_eV": 1.32, "gap_is_direct": false, "least_direct_gap_eV": 1.46, "density_g_per_cm3": 3.94, "volume_Å3_per_atom": 29.67, "magnetic_order": "none", "formation_energy_with_spin_orbit_eV_per_atom": -1.141, "band_gap_with_spin_orbit_eV": 1.08, "least_direct_gap_with_spin_orbit_eV": 1.38, "dimensions_of_bonding": 3, "is_polar": false, "nearest_neighbours_Å": {"Au–O": 2.0, "K–O": 2.61, "K–Po": 3.64}, "neighbours": {"K1": "2 O at 2.61 Å (180° apart), 8 K at 3.64 Å and 4 Po at 3.80 Å", "K2": "2 O at 2.70 Å (173° apart), 2 Au at 3.45 Å, 2 K at 3.64 Å and 2 Po at 3.64 Å", "Au": "2 O at 2.00 Å (180° apart)", "Po": "12 K (8 at 3.64 and 4 at 3.80 Å) [cuboctahedron]", "O": "1 Au at 2.00 Å and 5 K (1 at 2.61 and 4 at 2.70 Å) [OAuK₅ octahedron, angles 86 to 94°]"}, "lowest_mixture_of_other_formulas": [{"formula": "K3AuO2", "space_group": "P4_12_12", "share_of_atoms": 0.667, "formation_energy_eV_per_atom": -1.182, "structure_is_by_analogy": true}, {"formula": "K2Po", "space_group": "Pnma", "share_of_atoms": 0.333, "formation_energy_eV_per_atom": -1.07, "structure_is_by_analogy": true}], "energy_above_that_mixture_meV_per_atom": -20}, "notes_on_the_results": {"notes": ["The relaxed crystal is itself among the listed phases, one built by analogy with a form of K₅AuO₂Te.", "No moments survive from a start with parallel spins.", "The band gap is indirect, from Z to X. The least direct gap lies at X."]}, "run_times": {"relaxation_and_ground_state": ["The learned potential PET-MAD, first guess at the structure, which DFT may not use (9 atoms): 9 s on 4 vCPUs (AMD EPYC).", "Our DFT code, r²SCAN+rVV10 single point, 3 runs (9 atoms): from 12 s (36 k-points) to 20 s (36 k-points, spin-polarised) on 4 vCPUs (AMD EPYC), summing to 46 s.", "Our DFT code, r²SCAN+rVV10 relaxation (9 atoms, 36 k-points, 6 steps): 43 s on 4 vCPUs (AMD EPYC).", "Our DFT code, r²SCAN+rVV10 single point with band energies, 2 runs (9 atoms, 36 k-points): 12 s (bands at 14 k-points) and 14 s (bands at 45 k-points) on 4 vCPUs (AMD EPYC).", "Our DFT code, r²SCAN+rVV10+SOC single point with band energies, 2 runs (9 atoms, 36 k-points): 49 s (bands at 12 k-points) and 70 s (with a search for the band edges over many further k-points) on 16 vCPUs.", "Together these used 40 vCPU-minutes."]}}